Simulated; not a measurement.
{"formula": "Ca2Mn(BO3)2", "space_group": "C2/m", "property": "phonon spectrum", "method": {"name": "harmonic phonons by finite displacements in r²SCAN+U", "program": "Our DFT code for the forces and phonopy 4.13 for the interpolation, with our own scripts for the force constants and sums", "known_error": "In our tests of r²SCAN, 11 of 136 crystals with a measured structure had an imaginary mode, and in 7 crystals whose lowest mode was at 20i to 73i cm⁻¹, VASP's lay within 9 cm⁻¹ of it."}, "notes": ["The force constants are from frozen waves at 8 distinct wavevectors, on a superlattice that is at least 10 Å across.", "Its magnetic state has less symmetry than its space group, as has any distortion that comes with it, which can split modes, and where it makes two kinds of one named point, the softer is listed.", "The LO–TO splitting is from Born charges and ε∞ found by perturbation theory in our DFT code with PBEsol+U, on the crystal as relaxed in PBEsol+U, with a U of 3.9 eV on Mn, so the longitudinal modes and the highest frequency are less sure than the rest.", "The optical frequencies at Γ are without the shift of the longitudinal modes.", "The zone's boundary is listed only where a wave doubles the cell.", "The dispersion's lines are in the reciprocal axes of the conventional cell, and run from Γ up to the wave that doubles the primitive cell. A point with * is interpolated, which is least sure for the lowest branches, and can make a real mode imaginary. At ζ = 0 the longitudinal modes have their shift for that direction. The moments make some equivalent directions unlike. Each line is only one of those, and its indices don't say which.", "A negative frequency is an imaginary one.", "Wavevectors q are in the reciprocal axes of the conventional cell.", "The remaining notes are on the crystal's structure and ground state.", "In our tests on oxides of divalent Mn or Ni, the gap in r²SCAN with a U was mostly too narrow, by up to 1.8 eV.", "r²SCAN+U can choose the wrong magnetic order, or give one to a crystal that really has none."], "caution": "Some of these results are doubtful; see the notes after them.", "values": {"has_imaginary_modes": true, "most_imaginary_frequency_cm-1": -39, "most_imaginary_at": "q = (1, 0, 0)", "highest_frequency_cm-1": 1415, "optical_frequencies_at_gamma_cm-1": [62, 95, 145, 172, 190, 191, 208, 209, 219, 231, 237, 254, 255, 262, 274, 309, 358, 364, 562, 572, 601, 624, 711, 775, 944, 951, 1186, 1210, 1295, 1297], "highest_longitudinal_frequency_at_gamma_cm-1": 1415, "frequencies_at_zone_boundary_cm-1": {"q = (1, 0, 0)": [-39, 131, 140, 140, 143, 151, 159, 160, 185, 212, 222, 228, 232, 241, 248, 257, 294, 299, 340, 371, 383, 546, 579, 631, 634, 714, 776, 940, 945, 1177, 1217, 1346, 1366], "q = (0, 0, 1/2)": [13, 78, 95, 109, 126, 143, 172, 197, 198, 202, 208, 208, 211, 218, 253, 265, 293, 316, 320, 370, 393, 555, 578, 612, 615, 754, 771, 948, 950, 1196, 1197, 1307, 1315], "q = (1/2, 1/2, 0)": [51, 106, 118, 152, 154, 157, 175, 176, 201, 212, 227, 228, 248, 251, 263, 271, 278, 325, 341, 358, 406, 576, 581, 608, 614, 712, 774, 926, 938, 1210, 1249, 1292, 1372], "q = (1, 0, 1/2)": [52, 114, 129, 137, 154, 160, 166, 183, 195, 210, 216, 224, 231, 246, 261, 290, 302, 307, 317, 323, 402, 560, 566, 625, 642, 735, 764, 939, 944, 1184, 1208, 1327, 1371], "q = (1/2, 1/2, 1/2)": [76, 121, 137, 147, 151, 158, 163, 174, 198, 209, 237, 240, 254, 257, 273, 275, 295, 310, 316, 382, 386, 576, 581, 604, 614, 734, 764, 930, 934, 1232, 1248, 1306, 1319]}, "dispersion_cm-1": {"(ζ, 0, 0)": {"ζ = 0": [0, 0, 0, 62, 95, 145, 172, 190, 194, 208, 209, 219, 231, 254, 255, 262, 274, 307, 358, 364, 394, 562, 572, 601, 626, 712, 775, 945, 951, 1186, 1210, 1297, 1415], "ζ = 1/2*": [40, 75, 87, 131, 147, 153, 169, 171, 190, 205, 210, 221, 236, 241, 253, 254, 279, 317, 360, 365, 365, 556, 573, 622, 630, 713, 776, 941, 950, 1180, 1215, 1313, 1398], "ζ = 1": [-39, 131, 140, 140, 143, 151, 159, 160, 185, 212, 222, 228, 232, 241, 248, 257, 294, 299, 340, 371, 383, 546, 579, 631, 634, 714, 776, 940, 945, 1177, 1217, 1346, 1366]}, "(0, ζ, 0)": {"ζ = 0": [0, 0, 0, 95, 115, 145, 183, 190, 191, 208, 209, 219, 237, 254, 255, 262, 274, 309, 314, 364, 413, 562, 572, 601, 624, 711, 775, 944, 951, 1186, 1295, 1297, 1329], "ζ = 1/2*": [46, 103, 123, 151, 161, 170, 175, 189, 192, 209, 213, 236, 239, 243, 257, 282, 283, 321, 341, 356, 410, 573, 580, 607, 613, 712, 774, 926, 937, 1210, 1273, 1314, 1332], "ζ = 1": [-39, 131, 140, 140, 143, 151, 159, 160, 185, 212, 222, 228, 232, 241, 248, 257, 294, 299, 340, 371, 383, 546, 579, 631, 634, 714, 776, 940, 945, 1177, 1217, 1346, 1366]}, "(0, 0, ζ)": {"ζ = 0": [0, 0, 0, 62, 95, 145, 172, 190, 195, 209, 219, 224, 231, 254, 255, 258, 274, 281, 358, 364, 398, 562, 572, 601, 625, 749, 775, 945, 951, 1186, 1210, 1297, 1319], "ζ = 1/4*": [7, 62, 62, 104, 107, 142, 160, 182, 200, 208, 209, 220, 225, 239, 256, 272, 279, 287, 348, 368, 395, 558, 575, 605, 622, 752, 773, 946, 950, 1189, 1206, 1301, 1318], "ζ = 1/2": [13, 78, 95, 109, 126, 143, 172, 197, 198, 202, 208, 208, 211, 218, 253, 265, 293, 316, 320, 370, 393, 555, 578, 612, 615, 754, 771, 948, 950, 1196, 1197, 1307, 1315]}}, "density_of_states": {"bin_width_cm-1": 100, "percent_of_modes": [5, 22, 25, 11, 1, 6, 6, 6, 0, 6, 0, 1, 6, 5, 0], "percent_imaginary": "<0.1"}, "mean_frequency_cm-1": null, "zero_point_energy_meV_per_atom": null, "vibrational_entropy_J_per_K_mol_atoms": null, "isochoric_heat_capacity_J_per_K_mol_atoms": null}, "structure": {"cell": {"a": 8.79, "b": 5.103, "c": 6.009, "beta": 118.14}, "sites": [["Ca", "4i", 0.2035, 0, 0.6822], ["Mn", "2a", 0, 0, 0], ["B", "4i", 0.4541, 0, 0.2471], ["O", "4i", 0.2789, 0, 0.1333], ["O", "8j", 0.0476, 0.2686, 0.3013]], "relaxed_in": "r²SCAN+U (U = 1.7 eV on Mn)", "starting_structure": "a calculated one from the Open Quantum Materials Database"}, "ground_state": {"method": "r²SCAN+U", "program": "our DFT code", "energy_above_hull_meV_per_atom": 24, "magnetic_order": "antiferromagnetic"}, "notes_on_the_results": {"notes": ["There are imaginary modes at 1 of the 8 wavevectors that were calculated. The lowest calculated mode is 39i cm⁻¹ at the zone-boundary point q = (1, 0, 0). It has 56% of its kinetic energy on O and 39% on Ca. O moves furthest. So the crystal would distort at 0 K, unless zero-point motion prevents it. Heat can make such a structure stable, which harmonic phonons can't show.", "The sums over the modes don't count as values, since they need every mode to be real. With every imaginary mode taken as a real one of the same size, the sums over the zone give a mean frequency of 469 cm⁻¹, a zero-point energy of 87.2 meV per atom, and at 298 K an entropy of 18.2 and a heat capacity of 17.1 J/(K·mol of atoms). The lowest gap in the spectrum runs from 413 to 546 cm⁻¹.", "The forces are those of its calculated antiferromagnetic order at 0 K."]}, "run_times": {"this_property": ["Our DFT code, r²SCAN+U single point, 163 runs (spin-polarised): from 5 s (22 atoms, 48 k-points) to 77 s (44 atoms, 24 k-points) on 16 vCPUs, summing to 46 min.", "Our DFT code, PBEsol+U single point (22 atoms, 48 k-points, spin-polarised): 22 s on 4 vCPUs (Intel Xeon).", "Our DFT code, PBEsol+U single point (22 atoms, 160 k-points, spin-polarised): 11 s on 16 vCPUs (AMD EPYC).", "Our DFT code, PBEsol+U relaxation (22 atoms, 48 k-points, spin-polarised, 6 steps): 13 s on 16 vCPUs (Intel Xeon).", "Our DFT code, PBEsol+U single point with band energies, 2 runs (22 atoms, 160 k-points, spin-polarised): 23 s (bands at 29 k-points) and 39 s (bands at 145 k-points) on 16 vCPUs (Intel Xeon).", "Our DFT code, PBEsol+U DFPT permittivity and Born charges with their ground state (22 atoms, 48 k-points, further k-points of its own for the field's response, spin-polarised): 55 s on 16 vCPUs (Intel Xeon).", "phonopy, phonon spectrum and thermal properties from given force constants (11 atoms): 9 s on 4 vCPUs (AMD EPYC).", "phonopy, phonon density of states from given force constants (11 atoms): 6 s on 4 vCPUs (AMD EPYC).", "phonopy, phonon dispersion from given force constants (11 atoms): 3 s on 4 vCPUs (AMD EPYC).", "Together these used 13 vCPU-hours."]}}